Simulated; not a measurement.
{"formula": "Ra2CuBr6", "space_group": "P2_1/c", "property": "a calculation that gave no result", "of": {"calculation": "magnetocrystalline anisotropy", "settings": {"functional": "r2SCAN", "self-consistent": false}}, "method": {"name": "magnetocrystalline anisotropy, for the crystal as relaxed in r²SCAN+U+rVV10 (U = 3 eV on Cu)", "program": "dft"}, "notes": ["The remaining notes are on the crystal's structure and ground state.", "Nearly all the compounds of Ra from which the hull is built are copies of like elements' compounds, so a missing competing phase is likelier than usual.", "In our tests on five chlorides and bromides, the gap in r²SCAN with a U was up to 1.5 eV too narrow.", "r²SCAN+U+rVV10 can choose the wrong magnetic order, or give one to a crystal that really has none."], "caution": "The crystal's structure or ground state is in some doubt; see the notes after the results.", "structure": {"cell": {"a": 6.852, "b": 8.542, "c": 12.182, "beta": 123.34}, "sites": [["Ra", "4e", 0.2898, 0.1072, 0.7383], ["Cu", "2a", 0, 0, 0], ["Br", "4e", 0.1658, 0.0052, 0.2361], ["Br", "4e", 0.2294, 0.6864, 0.0411], ["Br", "4e", 0.3399, 0.1544, 0.0344]], "relaxed_in": "r²SCAN+U+rVV10 (U = 3 eV on Cu)", "starting_structure": "a guess, made by putting other elements into another crystal's structure, with its cell estimated from like compounds, by learned potentials and a fit to DFT's volumes"}, "ground_state": {"method": "r²SCAN+U+rVV10", "program": "dft", "energy_above_hull_meV_per_atom": 19, "magnetic_order": "ferromagnetic", "kind_of_order_is_decided_in_this_method": false}, "notes_on_the_results": {"notes": ["The anisotropy is not settled, since second variation couldn't be solved, and self-consistent runs alone aren't made for an order of so low a symmetry. The finest k-mesh has 36 points, with a smearing of 0.05 eV.", "The remaining notes are on the crystal's structure and ground state.", "The magnetic order is undecided, since the lowest states are too close to rank with confidence."]}, "run_times": {"this_calculation": ["r²SCAN single point with force-theorem magnetic anisotropy, stopped by an error (18 atoms, 24 k-points, spin-polarised): 79 s on 16 vCPUs (Intel Xeon).", "r²SCAN single point, 2 runs (18 atoms, spin-polarised): 42 s (24 k-points) and 53 s (36 k-points) on 16 vCPUs (Intel Xeon).", "pymatgen, Ewald sums of magnetic dipoles: 1 s on 4 vCPUs (AMD EPYC).", "Together these used 46 vCPU-minutes."]}}